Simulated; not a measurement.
{"formula": "RbCuRuF6", "space_group": "C2/c", "property": "electric field gradients and quadrupole couplings", "method": {"name": "r²SCAN", "program": "dft", "known_error": "In our tests on 74 crystals, none a known magnet or with a U, 83 quadrupole couplings lay typically 10% from the measured ones, but small ones can be far off, and in four salts with nearly degenerate d orbitals Fe's Mössbauer splittings were mostly 1.6 to 3 times too large."}, "notes": ["The gradients are for atoms at rest. Vzz is the tensor's principal value of largest size. A coupling is the size of eQVzz/h, for the isotope's tabulated quadrupole moment Q (Stone, IAEA, INDC(NDS)-0833, 2021). A site's number counts its element's sites in the structure's order.", "The gradients are those of the magnetic state, whose order, uneven filling of the orbitals or slight distortion can give a site a gradient or an asymmetry that the structure's symmetry forbids. Where it makes a site's atoms differ, the largest is given. An NQR line leaves out the hyperfine field of that order, which would split it.", "The remaining notes are on the crystal's structure and ground state.", "r²SCAN can choose the wrong magnetic order, or give one to a crystal that really has none."], "caution": "The crystal's structure or ground state is in some doubt; see the notes after the results.", "structure": {"cell": {"a": 10.068, "b": 10.604, "c": 7.036, "beta": 131.76}, "sites": [["Rb", "4e", 0, 0.3501, 0.25], ["Cu", "4a", 0, 0, 0], ["Ru", "4c", 0.25, 0.25, 0], ["F", "4e", 0, 0.0664, 0.25], ["F", "4e", 0, 0.6763, 0.25], ["F", "8f", 0.2028, 0.1105, 0.133], ["F", "8f", 0.2096, 0.1475, 0.7339]], "relaxed_in": "r²SCAN", "starting_structure": "a calculated one from the Alexandria database"}, "values": {"sites": {"Rb": {"Vzz_1e21_V_per_m2": -3.73, "asymmetry": 0.26, "isotope": "87Rb", "quadrupole_coupling_size_MHz": 12.0, "highest_NQR_line_MHz": 6.09}, "Cu": {"Vzz_1e21_V_per_m2": -19.2, "asymmetry": 0.33, "Vzz_axis": "at 88° to its shortest bond (to F)", "isotope": "63Cu", "quadrupole_coupling_size_MHz": 102, "highest_NQR_line_MHz": 52.1}, "Ru": {"Vzz_1e21_V_per_m2": -17.2, "asymmetry": 0.59, "isotope": "101Ru", "quadrupole_coupling_size_MHz": 192, "highest_NQR_line_MHz": 54.3}, "F1": {"Vzz_1e21_V_per_m2": 12.2, "asymmetry": 0.47}, "F2": {"Vzz_1e21_V_per_m2": 14.1, "asymmetry": 0.59}, "F3": {"Vzz_1e21_V_per_m2": 12.6, "asymmetry": 0.31}, "F4": {"Vzz_1e21_V_per_m2": 11.2, "asymmetry": 0.54}}}, "ground_state": {"method": "r²SCAN", "program": "dft", "energy_above_hull_meV_per_atom": 41, "magnetic_order": "antiferromagnetic"}, "notes_on_the_results": {"notes": ["By Löwdin's projections, Cu's d orbitals hold 9.24 electrons, and dxy + dx²−y² − (dxz + dyz)/2 − dz² is −0.64, with z along the axis of Vzz. These counts move charge from anions to cations, so they compare only between sites with like neighbours, and to about 0.03 electron. A positive imbalance makes Vzz more positive, but uneven p orbitals, which aren't counted, often outweigh it.", "The remaining notes are on the crystal's structure and ground state.", "The crystal's relaxation began in space group Imma with 18 atoms in the primitive cell, and didn't keep that symmetry.", "Without a U, the gap in r²SCAN of a compound with moments on an open d shell can be several times too narrow.", "The ground state leaves out spin–orbit coupling, which is strong on Ru, and can change or remove the moments, and with them the order and any gap."]}, "run_times": {"this_property": ["r²SCAN single point with electric field gradients (18 atoms, 150 k-points, spin-polarised): 51 s on 16 vCPUs (AMD EPYC).", "r²SCAN single point (18 atoms, 150 k-points, spin-polarised): 1.7 min on 16 vCPUs (Intel Xeon).", "Together these used 41 vCPU-minutes."]}}